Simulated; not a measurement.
{"material": "amorphous SiO₂/largely crystalline HfO₂ with an oxide layer of 50% Be and 50% Ga", "family": "dipole layers between amorphous silica and largely crystalline hafnia", "design": {"dopant": "Be", "codopant": "Ga", "share": 50}, "added_cations_1e14_per_cm2": {"Be": 3.63, "Ga": 3.63}, "method": "Learned potentials made this structure. NEP89 quenched the two films, and PET-MAD relaxed them, and then, with every mass set to 25 u, melted the middle of the stack at 5000 K, held it at 3200 K for 4.5 ps, cooled it to 1400 K in 9 ps and then to 100 K, and relaxed it. r²SCAN at 500 eV (PAW, Γ point, dipole correction) then relaxed it for up to 12 steps, towards 0.12 eV/Å. Atoms tagged 0 stayed where the potentials put them, and those tagged 2 moved as one body. The undoped stacks' and crystalline oxides' values were calculated beforehand in the DFT code, with the same PAW files. A threshold shift is the vacuum step of a blank, which is the same stack with a layer of HfO₂, less this stack's.", "check_against_measurements": "This method missed its check: for six elements, differences between mean shifts were 0.32 V off, where 0.25 was allowed and predicting no change gives 0.44. That supports a large change's direction, and not its size. The other quantities are unchecked. No measured shift was compared for Be. No measured shift was compared for Ga.", "limits": "There is no silicon channel, gate metal or fixed charge, and the layer was put at the interface by hand. The potentials have no explicit long-range electrostatics. PET-MAD's energies favour large dipoles more than r²SCAN's do, so it probably exaggerates differences between layers. The slab's free faces can set its gap. The melt's height is fixed by an assumed volume for each oxide, which the added thickness mostly repeats.", "note": "This is one small glass. Its step scatters from glass to glass by 0.6 to 1.2 V, depending on the layer, so only the mean of many is a prediction. A state's shares are as the DFT code divides it among the atoms, and another division would give other shares.", "zero_of_the_shifts": "The blank only adds HfO₂ to HfO₂, which should shift nothing, yet its vacuum step lies 0.26 ± 0.05 V from that of the stack with no layer, for an unknown cause. So the zero of these shifts is unsure by about that much, and those from the blank were mostly more negative than the measured ones.", "threshold_shift_of_all_cells_V": {"mean": 0.03, "standard_error": 0.076, "cells": 126, "mean_from_the_stack_with_no_layer": 0.293}, "r2SCAN": {"vacuum_step_hafnia_less_silica_eV": -1.347, "slab_gap_eV": 4.361, "highest_filled_state_shares": {"Si": 0.0, "O": 0.95, "Hf": 0.05, "Be": 0.0, "Ga": 0.0}, "lowest_empty_state_shares": {"Si": 0.01, "O": 0.52, "Hf": 0.4, "Be": 0.01, "Ga": 0.06}, "threshold_shift_V": -0.486, "largest_force_left_eV_per_angstrom": 0.112, "dopants": {"Be": {"effective_coordination_number": 2.94, "oxygen_bond_angstrom": 1.54, "share_of_its_oxygens_on_Si": 0.5, "share_of_its_oxygens_on_Hf": 0.58}, "Ga": {"effective_coordination_number": 4.15, "oxygen_bond_angstrom": 1.867, "share_of_its_oxygens_on_Si": 0.31, "share_of_its_oxygens_on_Hf": 0.81}}, "Si_O_Si_bridges": 41, "oxygens_on_one_Si": 14, "O_O_bonds": 0}, "structure_from_the_learned_potentials": {"cell_angstrom": [10.5, 10.5, 28.0], "elements": "Si O O O O Si O Si O O O O O O O O Si O O O O Si Si O Si Si Si Si O O O O O O O O O Si O O O Si Si O O O Si O Si Si Si Si O O Si O O O O O O O Si Si O O Si Si O Si O O Hf O O O Hf O O Hf O Hf Hf Hf O O O Hf Hf Hf O O O O O O O O O O O Hf O Hf Hf O O O Hf Hf O Hf O Hf O O O O O Hf Hf O O O O O Hf O O O O Hf Hf O Hf O O O O O O O Hf Hf Be Be Ga O Ga O O Ga O O O O Ga Be Be O O O", "tags": "111110011001101000000000011101110111111111001001100110110110101100000001212111111121211212121212122122221121111111212222212221112212211122221222111111111111111111", "positions_angstrom": [[1.71, 9.44, 11.104], [5.277, 3.506, 10.104], [4.156, 2.639, 15.418], [0.86, 8.062, 10.849], [4.421, 0.24, 10.406], [8.188, 0.898, 6.713], [1.486, 5.811, 5.065], [5.089, 0.426, 11.902], [7.396, 7.555, 13.611], [5.612, 6.841, 7.061], [10.018, 4.666, 8.324], [7.993, 3.11, 9.579], [6.098, 5.621, 14.761], [2.063, 1.444, 7.684], [8.546, 9.171, 10.364], [3.98, 1.221, 5.736], [5.26, 0.381, 6.307], [0.76, 6.857, 7.38], [5.217, 0.581, 7.907], [10.128, 4.132, 5.817], [8.543, 2.496, 7.04], [6.962, 6.324, 7.86], [1.515, 7.2, 5.974], [6.756, 0.891, 5.901], [4.861, 9.972, 9.015], [1.268, 6.506, 11.028], [9.18, 2.245, 10.322], [2.598, 3.224, 15.484], [9.312, 0.175, 5.739], [3.16, 8.804, 11.555], [4.818, 7.322, 13.139], [0.011, 5.772, 11.72], [3.102, 7.544, 6.187], [1.112, 10.401, 12.236], [5.58, 1.937, 12.163], [4.134, 0.159, 13.205], [6.219, 9.285, 9.499], [0.138, 4.258, 12.313], [1.756, 10.324, 9.749], [10.292, 1.594, 9.29], [6.726, 5.516, 9.243], [5.349, 3.485, 11.774], [1.259, 4.335, 5.778], [4.125, 8.691, 8.322], [1.595, 5.776, 9.626], [7.865, 5.227, 6.994], [2.407, 1.551, 6.054], [8.871, 9.587, 12.901], [6.005, 7.191, 14.274], [0.943, 5.465, 8.201], [9.067, 4.085, 7.073], [7.71, 9.14, 8.978], [2.174, 3.48, 17.054], [0.387, 9.993, 7.604], [8.01, 10.081, 11.595], [1.625, 3.775, 12.41], [1.448, 0.438, 5.358], [8.515, 1.082, 11.249], [2.603, 6.324, 11.989], [7.754, 7.709, 8.292], [9.851, 4.492, 13.804], [8.077, 10.421, 8.059], [6.801, 4.133, 10.067], [3.325, 7.639, 12.687], [0.643, 8.482, 5.421], [5.111, 9.277, 5.982], [0.287, 9.986, 5.98], [4.492, 8.036, 6.865], [2.027, 2.975, 5.32], [0.948, 0.635, 8.605], [1.867, 4.512, 7.281], [9.814, 3.232, 11.406], [8.488, 9.725, 21.397], [9.583, 2.392, 16.727], [4.607, 9.718, 22.883], [6.653, 1.467, 18.42], [2.021, 9.79, 17.866], [5.556, 0.318, 15.825], [8.12, 8.079, 17.045], [2.294, 5.74, 17.493], [6.545, 4.076, 17.564], [4.558, 7.842, 18.807], [0.653, 0.964, 22.494], [1.121, 8.271, 15.356], [7.372, 0.976, 21.114], [8.676, 6.203, 19.206], [6.847, 4.257, 11.718], [5.904, 0.971, 22.508], [8.826, 3.166, 15.053], [3.245, 6.209, 21.403], [2.967, 7.744, 17.505], [1.798, 9.711, 22.921], [3.41, 6.02, 19.292], [4.607, 6.213, 22.885], [1.074, 6.306, 15.953], [1.799, 6.209, 22.922], [9.058, 4.897, 16.302], [7.052, 6.225, 22.935], [1.802, 2.71, 22.921], [0.091, 10.033, 15.067], [4.657, 4.469, 20.92], [0.655, 7.962, 22.498], [4.653, 0.966, 20.922], [0.654, 4.462, 22.497], [5.594, 4.131, 15.834], [2.557, 4.544, 14.64], [4.61, 2.721, 22.877], [5.648, 8.124, 15.548], [8.635, 1.072, 18.254], [9.278, 8.039, 18.529], [7.932, 0.284, 16.462], [4.92, 0.785, 18.831], [0.49, 0.6, 17.802], [9.372, 4.554, 18.39], [9.9, 0.976, 20.91], [3.885, 2.79, 19.153], [9.904, 7.97, 20.915], [4.657, 7.961, 20.925], [9.857, 9.725, 22.868], [5.904, 4.471, 22.51], [8.49, 6.225, 21.403], [6.934, 2.604, 15.205], [7.375, 7.973, 21.117], [7.053, 2.722, 22.93], [7.05, 9.722, 22.927], [8.622, 9.79, 19.232], [5.181, 4.724, 18.877], [3.405, 9.682, 19.343], [2.126, 0.961, 21.106], [9.858, 6.219, 22.876], [0.484, 8.448, 17.541], [8.488, 2.726, 21.399], [3.243, 9.712, 21.404], [0.686, 5.183, 18.461], [3.781, 0.567, 15.079], [8.784, 2.832, 19.243], [9.902, 4.473, 20.914], [2.131, 7.96, 21.113], [7.375, 4.478, 21.119], [2.127, 4.461, 21.108], [4.209, 4.996, 17.076], [9.86, 2.721, 22.87], [5.906, 7.969, 22.512], [3.243, 2.713, 21.399], [8.71, 8.179, 13.636], [6.81, 1.158, 15.84], [0.321, 1.12, 15.995], [3.331, 1.028, 17.512], [10.288, 0.199, 13.362], [5.653, 9.427, 18.166], [2.5, 9.752, 15.935], [6.72, 9.203, 16.583], [4.297, 4.156, 12.715], [6.46, 10.041, 12.017], [9.754, 1.768, 14.098], [2.386, 8.011, 13.938], [9.998, 5.883, 15.068], [2.952, 2.481, 17.968], [2.841, 4.433, 13.057], [9.934, 7.555, 14.36], [1.862, 1.8, 15.11], [5.96, 6.503, 18.884]]}, "structure_after_r2SCAN": {"cell_angstrom": [10.5, 10.5, 28.0], "elements": "Si O O O O Si O Si O O O O O O O O Si O O O O Si Si O Si Si Si Si O O O O O O O O O Si O O O Si Si O O O Si O Si Si Si Si O O Si O O O O O O O Si Si O O Si Si O Si O O Hf O O O Hf O O Hf O Hf Hf Hf O O O Hf Hf Hf O O O O O O O O O O O Hf O Hf Hf O O O Hf Hf O Hf O Hf O O O O O Hf Hf O O O O O Hf O O O O Hf Hf O Hf O O O O O O O Hf Hf Be Be Ga O Ga O O Ga O O O O Ga Be Be O O O", "tags": "111110011001101000000000011101110111111111001001100110110110101100000001212111111121211212121212122122221121111111212222212221112212211122221222111111111111111111", "positions_angstrom": [[1.77, 9.412, 11.076], [5.279, 3.441, 10.051], [4.267, 2.608, 15.344], [0.893, 8.051, 10.835], [4.443, 0.236, 10.411], [8.188, 0.898, 6.713], [1.486, 5.811, 5.065], [5.138, 0.396, 11.894], [7.535, 7.413, 13.418], [5.612, 6.841, 7.061], [10.018, 4.666, 8.324], [7.975, 3.081, 9.541], [6.198, 5.565, 14.67], [2.063, 1.444, 7.684], [8.564, 9.136, 10.351], [3.98, 1.221, 5.736], [5.26, 0.381, 6.307], [0.76, 6.857, 7.38], [5.217, 0.581, 7.907], [10.128, 4.132, 5.817], [8.543, 2.496, 7.04], [6.962, 6.324, 7.86], [1.515, 7.2, 5.974], [6.756, 0.891, 5.901], [4.861, 9.972, 9.015], [1.294, 6.494, 11.011], [9.162, 2.232, 10.295], [2.699, 3.154, 15.438], [9.312, 0.175, 5.739], [3.223, 8.754, 11.487], [4.909, 7.257, 13.048], [0.022, 5.769, 11.685], [3.102, 7.544, 6.187], [1.204, 10.358, 12.234], [5.629, 1.908, 12.147], [4.195, 0.094, 13.189], [6.226, 9.289, 9.492], [0.134, 4.245, 12.25], [1.77, 10.314, 9.731], [10.291, 1.592, 9.278], [6.705, 5.501, 9.226], [5.345, 3.438, 11.719], [1.259, 4.335, 5.778], [4.125, 8.691, 8.322], [1.616, 5.765, 9.613], [7.865, 5.227, 6.994], [2.407, 1.551, 6.054], [8.938, 9.546, 12.878], [6.145, 7.123, 14.134], [0.943, 5.465, 8.201], [9.067, 4.085, 7.073], [7.716, 9.138, 8.974], [2.323, 3.406, 17.017], [0.387, 9.993, 7.604], [8.05, 10.048, 11.587], [1.616, 3.743, 12.292], [1.448, 0.438, 5.358], [8.524, 1.053, 11.217], [2.622, 6.3, 11.965], [7.754, 7.709, 8.292], [9.907, 4.464, 13.759], [8.077, 10.421, 8.059], [6.784, 4.105, 10.024], [3.407, 7.592, 12.626], [0.643, 8.482, 5.421], [5.111, 9.277, 5.982], [0.287, 9.986, 5.98], [4.492, 8.036, 6.865], [2.027, 2.975, 5.32], [0.948, 0.635, 8.605], [1.867, 4.512, 7.281], [9.758, 3.243, 11.375], [8.709, 9.646, 21.346], [9.741, 2.351, 16.705], [4.828, 9.639, 22.832], [6.817, 1.397, 18.386], [2.178, 9.705, 17.833], [5.687, 0.292, 15.79], [8.297, 8.009, 16.958], [2.452, 5.692, 17.442], [6.694, 4.016, 17.487], [4.743, 7.778, 18.756], [0.874, 0.885, 22.442], [1.236, 8.231, 15.307], [7.594, 0.897, 21.062], [8.872, 6.115, 19.151], [6.818, 4.243, 11.668], [6.126, 0.892, 22.456], [8.962, 3.115, 15.032], [3.466, 6.13, 21.351], [3.137, 7.687, 17.47], [2.019, 9.632, 22.87], [3.588, 5.945, 19.232], [4.828, 6.134, 22.833], [1.203, 6.273, 15.915], [2.021, 6.13, 22.87], [9.219, 4.843, 16.272], [7.274, 6.146, 22.884], [2.023, 2.631, 22.869], [0.198, 9.98, 15.042], [4.878, 4.39, 20.868], [0.876, 7.883, 22.447], [4.874, 0.887, 20.87], [0.876, 4.383, 22.446], [5.731, 4.076, 15.76], [2.541, 4.449, 14.57], [4.831, 2.642, 22.825], [5.857, 8.103, 15.394], [8.806, 0.99, 18.218], [9.425, 7.958, 18.462], [8.087, 0.231, 16.416], [5.089, 0.715, 18.767], [0.623, 0.512, 17.76], [9.556, 4.461, 18.339], [10.121, 0.897, 20.859], [4.058, 2.723, 19.09], [10.126, 7.891, 20.863], [4.879, 7.882, 20.874], [10.079, 9.646, 22.817], [6.125, 4.392, 22.458], [8.712, 6.146, 21.351], [7.081, 2.546, 15.176], [7.596, 7.894, 21.066], [7.274, 2.644, 22.878], [7.271, 9.644, 22.875], [8.803, 9.707, 19.183], [5.34, 4.651, 18.804], [3.598, 9.611, 19.29], [2.348, 0.882, 21.054], [10.08, 6.141, 22.824], [0.647, 8.369, 17.518], [8.71, 2.647, 21.347], [3.464, 9.633, 21.353], [0.862, 5.107, 18.401], [3.899, 0.514, 15.065], [8.965, 2.745, 19.203], [10.123, 4.394, 20.862], [2.352, 7.881, 21.061], [7.596, 4.399, 21.067], [2.348, 4.382, 21.056], [4.347, 4.922, 16.995], [10.082, 2.642, 22.819], [6.127, 7.89, 22.46], [3.464, 2.634, 21.348], [8.831, 8.083, 13.525], [6.958, 1.104, 15.804], [0.446, 1.061, 15.972], [3.475, 0.963, 17.462], [10.366, 0.137, 13.344], [5.829, 9.347, 18.079], [2.631, 9.678, 15.912], [6.897, 9.137, 16.495], [4.271, 4.102, 12.637], [6.505, 10.006, 12.02], [9.865, 1.723, 14.061], [2.508, 7.995, 13.892], [10.129, 5.844, 15.025], [3.112, 2.414, 17.914], [2.824, 4.343, 12.994], [10.053, 7.506, 14.29], [1.984, 1.717, 15.084], [6.125, 6.425, 18.822]]}, "run_times": ["melt and quench of 2 cells with the learned potential PET-MAD, 64 runs (162 atoms): 2,162 to 5,181 s each on 4 vCPUs (AMD EPYC, Intel Xeon).", "r²SCAN relaxation, 127 runs (162 atoms): 99 to 544 s each on 16 vCPUs (AMD EPYC, Intel Xeon).", "HSE06 single point, 4 runs (162 atoms): 390 to 727 s each on 16 vCPUs (AMD EPYC, Intel Xeon)."]}